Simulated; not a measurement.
{"formula": "WO2F2", "space_group": "Cmcm", "property": "infrared spectrum", "method": {"name": "r²SCAN+rVV10, from the harmonic vibrations at Γ and the Born charges, with the response to a field in r²SCAN", "program": "dft", "known_error": "In our tests of r²SCAN on 200 measured infrared and Raman lines of 41 crystals, half of the frequencies were within 1.6% and nine in ten within 7%, soft ones worst, but no intensity was compared with a measurement."}, "notes": ["By symmetry, the optical modes are 5Ag + 4B1g + 2B2g + 4B3g, seen in Raman spectra alone; 3B1u + 4B2u + 3B3u, seen in infrared spectra alone; and 2Au, seen in neither.", "Only a few kinds of bond are examined in naming a mode's motion, so it may also stretch others.", "The lines are at their harmonic, transverse frequencies. Stability away from Γ wasn't calculated. Intensities are areas, averaged over directions and for a mole of the formula as it's written. A relative one has the largest as 100, and is null where symmetry forbids the line. Brackets give the direction of the field that is absorbed. Only the main shares of the kinetic energy are given.", "The values leave out spin–orbit coupling.", "The remaining notes are on the crystal's structure and ground state.", "In a wide-gap oxide of Ti, V, Nb, Ta, Mo or W, the gap in r²SCAN+rVV10 is typically 0 to 15% below the measured edge of absorption, by our tests.", "With spin–orbit coupling a gap in r²SCAN+rVV10 is usually too narrow, so it needn't be nearer the real one than the gap without."], "values": {"infrared_active_lines": 10, "strongest_line_cm-1": 744, "its_intensity_km_per_mol": 2270, "total_intensity_km_per_mol": 4903, "highest_polar_longitudinal_frequency_cm-1": 1005, "lines": [{"frequency_cm-1": 56, "symmetry": "Ag", "relative_intensity": null, "raman_active": true, "kinetic_energy": "W 82%"}, {"frequency_cm-1": 56, "symmetry": "B1g", "relative_intensity": null, "raman_active": true, "kinetic_energy": "W 81%"}, {"frequency_cm-1": 65, "symmetry": "B3g", "relative_intensity": null, "raman_active": true, "kinetic_energy": "W 73%, F 15%"}, {"frequency_cm-1": 188, "symmetry": "B3u (∥ a)", "relative_intensity": 3, "raman_active": false, "kinetic_energy": "F 81%"}, {"frequency_cm-1": 208, "symmetry": "B2u (∥ b)", "relative_intensity": 5, "raman_active": false, "kinetic_energy": "F 85%"}, {"frequency_cm-1": 211, "symmetry": "B1u (∥ c)", "relative_intensity": 0, "raman_active": false, "kinetic_energy": "F 99%"}, {"frequency_cm-1": 213, "symmetry": "Au", "relative_intensity": null, "raman_active": false, "kinetic_energy": "F 99%"}, {"frequency_cm-1": 226, "symmetry": "B1g", "relative_intensity": null, "raman_active": true, "kinetic_energy": "F 80%, O 20%"}, {"frequency_cm-1": 251, "symmetry": "Ag", "relative_intensity": null, "raman_active": true, "kinetic_energy": "F 94%"}, {"frequency_cm-1": 263, "symmetry": "B3g", "relative_intensity": null, "raman_active": true, "kinetic_energy": "F 100%"}, {"frequency_cm-1": 264, "symmetry": "B2g", "relative_intensity": null, "raman_active": true, "kinetic_energy": "F 97%"}, {"frequency_cm-1": 289, "symmetry": "B2g", "relative_intensity": null, "raman_active": true, "kinetic_energy": "O 97%"}, {"frequency_cm-1": 291, "symmetry": "Au", "relative_intensity": null, "raman_active": false, "kinetic_energy": "O 99%"}, {"frequency_cm-1": 300, "symmetry": "B3u (∥ a)", "relative_intensity": 13, "raman_active": false, "kinetic_energy": "O 84%"}, {"frequency_cm-1": 307, "symmetry": "B1g", "relative_intensity": null, "raman_active": true, "kinetic_energy": "O 73%"}, {"frequency_cm-1": 326, "symmetry": "B2u (∥ b)", "relative_intensity": 9, "raman_active": false, "kinetic_energy": "O 91%"}, {"frequency_cm-1": 327, "symmetry": "Ag", "relative_intensity": null, "raman_active": true, "kinetic_energy": "O 90%"}, {"frequency_cm-1": 360, "symmetry": "B1u (∥ c)", "relative_intensity": 5, "raman_active": false, "kinetic_energy": "O 86%"}, {"frequency_cm-1": 384, "symmetry": "B3g", "relative_intensity": null, "raman_active": true, "kinetic_energy": "O 88%"}, {"frequency_cm-1": 635, "symmetry": "B1u (∥ c)", "relative_intensity": 19, "raman_active": false, "kinetic_energy": "F 85%", "motion": "stretches W–F"}, {"frequency_cm-1": 673, "symmetry": "Ag", "relative_intensity": null, "raman_active": true, "kinetic_energy": "F 97%", "motion": "stretches W–F"}, {"frequency_cm-1": 693, "symmetry": "B2u (∥ b)", "relative_intensity": 3, "raman_active": false, "kinetic_energy": "F 98%", "motion": "stretches W–F"}, {"frequency_cm-1": 705, "symmetry": "B3g", "relative_intensity": null, "raman_active": true, "kinetic_energy": "F 81%, W 19%", "motion": "stretches W–F"}, {"frequency_cm-1": 744, "symmetry": "B1g", "relative_intensity": null, "raman_active": true, "kinetic_energy": "O 94%", "motion": "stretches W–O"}, {"frequency_cm-1": 744, "symmetry": "B3u (∥ a)", "relative_intensity": 100, "raman_active": false, "kinetic_energy": "O 94%", "motion": "stretches W–O"}, {"frequency_cm-1": 833, "symmetry": "Ag", "relative_intensity": null, "raman_active": true, "kinetic_energy": "O 94%", "motion": "stretches W–O"}, {"frequency_cm-1": 834, "symmetry": "B2u (∥ b)", "relative_intensity": 58, "raman_active": false, "kinetic_energy": "O 95%", "motion": "stretches W–O"}]}, "structure": {"cell": {"a": 5.44, "b": 5.481, "c": 8.343}, "sites": [["W", "4c", 0, 0.1834, 0.25], ["O", "8g", 0.2485, 0.9797, 0.25], ["F", "8f", 0, 0.2532, 0.0323]], "relaxed_in": "r²SCAN+rVV10", "starting_structure": "a calculated one from the Materials Project"}, "ground_state": {"method": "r²SCAN+rVV10", "program": "dft", "energy_above_hull_meV_per_atom": 0, "magnetic_order": "none"}, "notes_on_the_results": {"notes": ["The Born charges, as means over directions and each element's atoms, are 6.81 for W, −2.32 for O and −1.08 for F. A line's dipole needn't follow from the mean Born charges, since their principal values run from 5.03 to 8.42 for W, from −5.36 to −0.66 for O and from −1.91 to −0.64 for F."]}, "run_times": {"this_property": ["r²SCAN+rVV10 finite-difference Γ-point phonons with their ground state (10 atoms, 72 k-points): 15 s on 16 vCPUs (AMD EPYC).", "r²SCAN DFPT permittivity and Born charges with their ground state (10 atoms, 72 k-points, further k-points of its own for the field's response): 16 s on 16 vCPUs (AMD EPYC).", "Together these used 8.3 vCPU-minutes."]}}